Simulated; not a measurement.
{"material": "amorphous Al₃₄Ta₃₄Hf₃₂ oxide", "family": "amorphous high-κ oxides", "design": {"base": "Al", "second": "Ta", "second_percent": 34, "third": "Hf", "third_percent": 32, "fourth": null, "fourth_percent": 0, "nitrogen": 0}, "nominal_atomic_percent": {"Al": 11.33, "Hf": 10.67, "O": 66.67, "Ta": 11.33}, "method": "One cell of this glass, which learned potentials quenched from the melt and DFT then relaxed. One cell's values scatter about the glass's. Springs kept the hot anions from pairing. So fast a quench leaves more disorder than a real glass has, and the composition may really crystallise or unmix. VASP then calculated the cells in r²SCAN+rVV10 at one k-point, without spin. A cell counts as relaxed if no force is over 0.15 eV/Å. A learned potential proposes how the ions follow a strain or a field, and directions in which it slides are pinned. That can leave one cell's modulus a fifth too high. The moduli are Voigt's averages, an upper bound. Neighbours are counted within 1.32 times the cation's usual distance to its three nearest anions, and their means are over the cations. The mean bond length averages each kind of bond's median. The formation energy is from the elements' crystals and molecules, whose runs had their own cutoff and k-meshes, with no correction. The electrons' responses are plain r²SCAN's. The spectrum is of independent electrons on a finer mesh, with the empty bands raised by HSE06's shift. Tauc's line is fitted where α is 30,000 to 200,000 per cm, and no gap is given where it ends well below the cells' lowest transitions. The index is at 633 nm, from ε∞ in a finite field, with that spectrum's dispersion.", "check_against_measurements": {"summary": "Against measurements on dense films and bulk glasses of oxides and oxynitrides, this method's mean error, and its root-mean-square error in a change, were: density 1% low and 5% (45 cases); Young's modulus 18% low and 21% (29 cases); index 1% high and 3% (34 cases); dielectric constant κ 3% low and 37% (76 cases); Tauc gap 13% low and 23% (31 cases, and 1 with no value). Over amorphous materials of all sorts, they were 1% high and 2% for 50 bond lengths, and 1% high and 13% for 53 coordination numbers. No formation energy or thermal conductivity was compared.", "properties": {"density": {"bar": "met", "least_change_taken_as_resolved": "12%"}, "Young's modulus": {"bar": "missed, with an error in a change of 21% (23% among films), against a bar of 11% and 64% for predicting no change", "least_change_taken_as_resolved": "26%"}, "refractive index": {"bar": "missed, with an error in a change of 4.1% among films, against a bar of 3.5% and 19% for predicting no change", "least_change_taken_as_resolved": "7%"}, "dielectric constant κ": {"bar": "missed, with an error in a change of 37% (45% among films), against a bar of 15% and 90% for predicting no change", "least_change_taken_as_resolved": "57%"}, "Tauc gap": {"bar": "missed, with an error in a change of 23%, against a bar of 9% and 39% for predicting no change", "least_change_taken_as_resolved": "26%"}, "mean bond length": {"bar": "missed, with an error in a change of 2.7% among films, against a bar of 2% and 22% for predicting no change", "least_change_taken_as_resolved": "4%"}, "mean coordination number": {"bar": "missed, with an error in a change of 13% (15% among films), against a bar of 10% and 69% for predicting no change", "least_change_taken_as_resolved": "17%"}}}, "atoms_in_the_cell": {"Al": 11, "Hf": 11, "O": 66, "Ta": 11}, "density_g_per_cm3": 7.406, "youngs_modulus_gpa": 138.096, "mean_coordination": 5.576, "mean_bond_length_angstrom": 1.981, "formation_energy_ev_per_atom": -3.314, "static_dielectric_constant": 15.157, "refractive_index": 2.008, "tauc_gap_ev": 4.808, "bulk_modulus_gpa": 118.423, "shear_modulus_gpa": 52.884, "electronic_dielectric_constant": 3.91, "hse06_gap_between_levels_at_gamma_ev": 4.682, "failures": [], "structure_from_the_learned_potential": {"cubic_cell_side_angstrom": 10.61, "positions_angstrom": {"Al": [[4.698, 7.093, 1.434], [6.085, 9.375, 10.15], [8.487, 8.119, 5.442], [0.047, 3.552, 7.73], [8.155, 3.415, 1.913], [0.048, 1.35, 9.856], [0.909, 3.231, 1.488], [0.548, 6.753, 8.372], [5.936, 1.529, 1.246], [6.054, 10.014, 4.904], [2.389, 0.797, 4.611]], "Hf": [[9.232, 8.337, 10.093], [9.274, 4.556, 10.109], [1.67, 8.014, 5.372], [3.889, 10.071, 2.523], [7.216, 6.808, 7.937], [3.91, 6.575, 7.353], [5.264, 6.996, 4.371], [8.974, 5.161, 4.917], [8.163, 6.821, 2.199], [3.418, 1.722, 10.18], [5.851, 4.327, 9.715]], "O": [[3.32, 1.396, 3.284], [3.512, 7.279, 5.394], [8.662, 10.082, 9.093], [1.395, 6.844, 6.876], [7.445, 3.918, 5.422], [7.621, 8.864, 6.902], [5.361, 6.109, 8.722], [6.634, 0.781, 5.862], [7.732, 1.705, 2.184], [6.233, 6.728, 2.365], [0.864, 8.27, 9.463], [1.524, 2.948, 7.023], [2.794, 3.769, 1.871], [9.051, 0.528, 6.581], [3.269, 4.815, 6.883], [2.97, 10.321, 9.514], [8.322, 4.8, 2.988], [3.646, 8.403, 8.312], [0.037, 5.072, 8.571], [6.892, 8.483, 4.526], [7.39, 1.945, 7.975], [9.72, 3.277, 1.101], [2.868, 7.036, 0.933], [2.193, 9.796, 3.904], [4.589, 5.151, 3.789], [0.565, 2.674, 3.166], [2.007, 9.608, 6.673], [0.349, 5.038, 4.475], [4.918, 2.848, 5.327], [2.651, 3.303, 4.853], [5.76, 6.671, 6.359], [1.435, 1.965, 0.23], [8.933, 6.342, 0.4], [7.156, 8.047, 9.625], [4.246, 8.077, 2.952], [7.682, 4.975, 8.764], [2.484, 6.38, 9.199], [10.463, 8.144, 1.167], [2.177, 9.5, 1.239], [9.009, 7.111, 3.965], [5.384, 2.46, 10.396], [4.723, 5.423, 0.583], [8.421, 6.489, 6.26], [10.232, 8.87, 5.801], [9.835, 3.548, 6.147], [0.949, 4.787, 0.506], [8.081, 8.768, 1.429], [4.733, 8.567, 0.345], [3.296, 1.024, 6.065], [9.396, 7.267, 8.479], [0.749, 1.134, 5.246], [5.365, 3.514, 7.678], [1.034, 7.535, 3.535], [9.805, 0.349, 0.464], [9.905, 2.743, 9.095], [4.786, 9.562, 6.084], [6.821, 0.09, 0.539], [7.404, 4.027, 0.442], [5.639, 10.534, 3.298], [5.711, 10.221, 8.568], [0.529, 0.466, 8.408], [3.339, 3.786, 9.605], [5.545, 2.838, 2.429], [9.857, 10.116, 3.028], [3.803, 1.57, 8.208], [4.34, 0.669, 1.01]], "Ta": [[4.064, 3.412, 3.324], [0.171, 10.57, 6.65], [0.753, 8.995, 2.473], [3.534, 3.001, 6.787], [2.671, 8.444, 10.072], [6.559, 2.674, 6.405], [3.774, 10.273, 7.49], [0.766, 3.292, 4.91], [8.524, 0.009, 1.709], [2.757, 5.194, 0.114], [7.533, 0.007, 7.745]]}}, "structure_relaxed_by_dft": {"cubic_cell_side_angstrom": 10.596, "positions_angstrom": {"Al": [[4.698, 7.078, 1.441], [6.083, 9.358, 10.132], [8.486, 8.117, 5.43], [0.025, 3.531, 7.727], [8.127, 3.411, 1.912], [0.037, 1.326, 9.861], [0.892, 3.231, 1.491], [0.564, 6.737, 8.381], [5.923, 1.518, 1.234], [6.052, 10.017, 4.893], [2.369, 0.798, 4.604]], "Hf": [[9.241, 8.319, 10.08], [9.26, 4.536, 10.096], [1.673, 7.991, 5.361], [3.877, 10.062, 2.523], [7.22, 6.797, 7.919], [3.9, 6.574, 7.343], [5.274, 6.996, 4.37], [8.973, 5.175, 4.893], [8.165, 6.815, 2.178], [3.407, 1.724, 10.17], [5.834, 4.321, 9.691]], "O": [[3.31, 1.395, 3.28], [3.526, 7.294, 5.388], [8.66, 10.082, 9.086], [1.434, 6.849, 6.895], [7.424, 3.954, 5.385], [7.631, 8.87, 6.885], [5.35, 6.098, 8.707], [6.644, 0.8, 5.83], [7.711, 1.703, 2.186], [6.232, 6.73, 2.371], [0.85, 8.256, 9.48], [1.506, 2.947, 7.011], [2.782, 3.774, 1.865], [9.052, 0.555, 6.578], [3.259, 4.816, 6.859], [2.975, 10.313, 9.503], [8.324, 4.804, 2.968], [3.632, 8.397, 8.301], [0.035, 5.057, 8.557], [6.893, 8.488, 4.516], [7.38, 1.963, 7.961], [9.692, 3.261, 1.104], [2.862, 7.014, 0.955], [2.188, 9.774, 3.91], [4.576, 5.157, 3.784], [0.554, 2.684, 3.167], [2.017, 9.602, 6.659], [0.37, 5.053, 4.516], [4.918, 2.853, 5.295], [2.645, 3.286, 4.852], [5.762, 6.663, 6.346], [1.424, 1.964, 0.236], [8.916, 6.332, 0.372], [7.154, 8.041, 9.593], [4.245, 8.077, 2.946], [7.669, 4.956, 8.738], [2.478, 6.378, 9.203], [10.428, 8.099, 1.193], [2.167, 9.476, 1.236], [8.998, 7.114, 3.951], [5.369, 2.447, 10.373], [4.726, 5.413, 0.592], [8.426, 6.489, 6.245], [10.224, 8.853, 5.789], [9.797, 3.534, 6.146], [0.924, 4.779, 0.502], [8.06, 8.745, 1.395], [4.722, 8.539, 0.325], [3.301, 1.027, 6.045], [9.395, 7.261, 8.451], [0.745, 1.131, 5.249], [5.352, 3.502, 7.654], [1.061, 7.492, 3.521], [9.8, 0.327, 0.498], [9.884, 2.719, 9.093], [4.8, 9.555, 6.075], [6.81, 0.084, 0.538], [7.384, 4.017, 0.438], [5.648, 10.525, 3.274], [5.705, 10.216, 8.558], [0.545, 0.451, 8.42], [3.348, 3.79, 9.591], [5.529, 2.836, 2.404], [9.82, 10.073, 3.059], [3.781, 1.577, 8.195], [4.327, 0.657, 1.002]], "Ta": [[4.064, 3.41, 3.33], [0.179, 10.543, 6.659], [0.745, 8.967, 2.488], [3.532, 3.001, 6.771], [2.68, 8.428, 10.071], [6.566, 2.688, 6.375], [3.775, 10.269, 7.478], [0.753, 3.283, 4.926], [8.495, 10.592, 1.737], [2.751, 5.181, 0.148], [7.534, 0.025, 7.735]]}}, "run_times": ["melt and quench on the learned potential PET-MAD-S 1.6 (with VASP's single points, to correct its pressure), 6 runs (96 to 99 atoms): 3,864 to 7,675 s each on 4 vCPUs (AMD EPYC, Intel Xeon).", "r²SCAN+rVV10 relaxation in VASP, 6 runs (96 to 99 atoms): 303 to 774 s each on 16 vCPUs (AMD EPYC, Intel Xeon).", "r²SCAN response to a field in VASP, 4 runs (96 to 99 atoms): 1,007 to 1,862 s each on 16 vCPUs (AMD EPYC, Intel Xeon).", "r²SCAN+rVV10 force constants in VASP, 4 runs (96 to 99 atoms): 575 to 739 s each on 16 vCPUs (AMD EPYC, Intel Xeon).", "r²SCAN+rVV10 elastic constants in VASP, 6 runs (96 to 99 atoms): 610 to 1,495 s each on 16 vCPUs (AMD EPYC, Intel Xeon).", "HSE06 levels in VASP, 4 runs (96 to 99 atoms): 121 to 623 s each on 16 vCPUs (AMD EPYC, Intel Xeon).", "r²SCAN optical spectrum in VASP, 4 runs (96 to 99 atoms): 718 to 1,012 s each on 16 vCPUs (AMD EPYC)."]}